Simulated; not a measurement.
{"formula": "Cs3Sr2CaCl9", "space_group": "P-3m1", "property": "Bader charges", "method": {"name": "r²SCAN+rVV10, with Bader's analysis of the density", "program": "our DFT code", "known_error": "In our tests on over 100 crystals, our DFT code's and VASP's mean charges of an element differed by 0.01 e in the median, and by about 0.3 e at most, in perchlorates, where our DFT code's match a calculation with all the electrons."}, "notes": ["A Bader charge is not an oxidation state: in a salt it's usually smaller, and in an alloy it also counts how the atoms share the space.", "Our own script averages the atoms' charges, and gives any maximum of the density on a bond between two like atoms of a non-metal or metalloid to those atoms.", "The remaining notes are on the crystal's structure and ground state.", "The gap of a halide in r²SCAN+rVV10 is typically 25 to 35% too narrow, by our tests."], "structure": {"cell": {"a": 7.825, "c": 9.592}, "sites": [["Cs", "1a", 0, 0, 0], ["Cs", "2d", "1/3", "2/3", 0.3335], ["Sr", "2d", "1/3", "2/3", 0.8263], ["Ca", "1b", 0, 0, 0.5], ["Cl", "3e", 0.5, 0, 0], ["Cl", "6i", 0.162, 0.838, 0.6606]], "relaxed_in": "r²SCAN+rVV10", "starting_structure": "a calculated one from the Alexandria database"}, "values": {"mean_charges_e": {"Cs": 0.89, "Sr": 1.61, "Ca": 1.59, "Cl": -0.83}, "mean_basin_volumes_Å3": {"Cs": 42.1, "Sr": 17.7, "Ca": 12.6, "Cl": 36.8}}, "ground_state": {"method": "r²SCAN+rVV10", "program": "our DFT code", "energy_above_hull_meV_per_atom": 24, "magnetic_order": "none"}, "run_times": {"this_property": ["Our DFT code, r²SCAN+rVV10 single point with Bader charges (15 atoms, 100 k-points): 44 s on 4 vCPUs (Intel Xeon)."]}}